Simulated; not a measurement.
{"step": "CH3OH* → CH3O* + H*", "covered_by": "Me-amd*, 4 in the cell, or 2.5 a nm²", "abbreviations": {"Me-amd": "N,N'-dimethylacetamidinate, C4H9N2"}, "face": "Rh(111)", "about": "Part of a network of reactions for the thermal atomic layer deposition of Rh on itself. The slab was cut from the crystal at rev-vdW-DF2's lattice (a = 3.811 Å), and is 6.6 Å thick, with its lowest 50% of atoms held. In rev-vdW-DF2's tests of this slab with Cl, CO and an adatom, a finer k-mesh than the energies' moved an energy of adsorption by up to 0.01 eV (0.6%), a wider cell (where the site was the same) by 0.04 eV (2.1%), and more held layers by 0.06 eV (3.0%), where the percentages are of those energies' mean size. The clean slab has no moment in rev-vdW-DF2, but r²SCAN+rVV10 has a magnetic state that is 3 meV an atom lower, which isn't used.", "method": "Plane-wave PAW DFT in our DFT code. rev-vdW-DF2 made the structures and vibrations, from starts that learned potentials proposed, and r²SCAN+rVV10, optB88-vdW and RPBE are single points on those structures. optB88-vdW is close kin to rev-vdW-DF2, so their agreement shows little. RPBE has no dispersion, so it binds large fragments too weakly, to the slab and to each other. A star marks what is adsorbed. Energies are electronic, with no zero-point energy unless they say so. PET-MAD ran with D3 dispersion. The slab is Rh100, with its lowest 50 atoms held, in a cell of 1.57 nm² by 25 Å, with a dipole correction. Its k-mesh is 2×2 shifted for structures and 3×3 for energies, which are extrapolated from a Gaussian smearing of 0.2 eV. Each energy had a search for lower electronic states. rev-vdW-DF2's also tested for a magnet, and the other methods have spin only where it found one. In a bond or a structure the slab's atoms are marked (s) and the layer's (l), and z is from the slab's highest atom under the layer alone. Atoms count as bonded within 1.22 times the sum of their covalent radii plus 0.1 Å, and hollows of different stacking aren't told apart. Wavenumbers are with the slab held still, so by the reduced mass the stretch of a bond to one of its atoms is too low, by up to about half where that atom is much the lighter. The layer is held still too, so the stretch of a heavy atom's bond to one of its light atoms can be several times too low. The layer's copies are spectators, and whatever the equation names is added to them. Every structure has that same count, which stay whole on the slab but are arranged anew, and its energy is taken against the layer alone, as its own search arranged it, which needn't be the lowest way. What is added can squeeze the spectators into the rest of a small cell, which can cost more than on a wide face at this coverage. Only a metal atom that is added, bare or in a complex, may bond to spectators, and not if one of its ligands is their like. Any other bond to one counts as another species, and so as another step. Whether such a layer would form, or last at a process's temperature, isn't tested here. Each reactant and product is at its lowest found, in a cell of its own with the whole layer.", "the_layer_alone_in_rev-vdW-DF2": {"copies_by_their_bonds": {"N to 1 Rh (×2)": 4}}, "search": "The learned potential PET-MAD began 18 scans and 40 guesses with the bonds half made, tried tops in 64 further arrangements of the spectators, and refined the lowest. DFT tried 3 of its lowest paths, and a lower one may exist. Moves between sites, of the spectators too, are taken to be faster than the step.", "known_errors": ["Against 15 barriers of small molecules on Ru, Rh, Ir and NiAl, derived from measurements (three are those of functionals that match molecular beams, one of them RPBE), the mean absolute error was 0.41 eV (46% of the mean size) in rev-vdW-DF2, 0.50 (55%) in r²SCAN+rVV10, 0.35 (39%) in optB88-vdW and 0.16 (18%) in RPBE. On average rev-vdW-DF2 put the 7 from the gas 0.56 eV (77%) too low, the 5 splittings on the surface 0.29 eV (31%) too low and the 3 recombinations 0.28 eV (22%) too high. In rev-vdW-DF2, 29 differences between them of over 0.2 eV (0.87 on average) were 58% off, and 86% had the right sign. So rev-vdW-DF2 missed our pass mark (0.2 eV and 25%, with differences under 50% off and 85% right in sign). RPBE met it. Trends between faces are barely tested. No measured case had a halogen, a precursor or a large ligand, or was on Mo or a silicide.", "That check is of clean faces. Among spectators only two values were checked, water's binding among O on Ru and CO's barrier to burning among O on Rh (with 0.44 of a layer, against the measured 0.5), and the mean absolute error was 0.18 eV (20% of the mean size) in rev-vdW-DF2, 0.33 (37%) in r²SCAN+rVV10, 0.18 (21%) in optB88-vdW and 0.27 (30%) in RPBE. These are too few for a pass.", "A lower arrangement may exist. A fragment that is no step's reactant has seldom had such a start.", "Of 161 random states and tops on covered faces, a search twice as long from another seed found one lower by over 0.1 eV for 29 (18%), by 1.12 eV at most, and only a higher one for 25. It found one for 1 of the 2 that had none.", "In 14 random cases with no spin in the narrower cells, VASP's r²SCAN+rVV10 gave the saddles' heights over their two ends within 0.008 eV of this program's on average (1.0% of their mean size), and 0.04 eV at worst."], "outcome": "The top is a saddle that was converged on DFT's forces, with a negative curvature along its mode. DFT relaxations from its two sides gave the structures before and after it. Those could stop at 0.05 eV/Å, so either may be a shelf and no true minimum.", "top_above_the_reactants_eV": {"covered": {"rev-vdW-DF2": 0.75, "r²SCAN+rVV10": 0.7, "optB88-vdW": 0.81, "RPBE": 1.19, "range": "0.49 eV, 57% of their mean size (0.11 eV without RPBE)"}, "clean": {"rev-vdW-DF2": 0.81, "r²SCAN+rVV10": 0.86, "optB88-vdW": 0.85, "RPBE": 0.93}}, "top_above_the_free_molecule_eV": {"covered": {"rev-vdW-DF2": 0.02, "r²SCAN+rVV10": -0.12, "optB88-vdW": -0.04, "RPBE": 1.15, "range": "1.27 eV, 382% of their mean size (0.14 eV without RPBE)", "signs": "differ, but only by RPBE's"}, "clean": {"rev-vdW-DF2": 0.15, "r²SCAN+rVV10": 0.03, "optB88-vdW": 0.15, "RPBE": 0.91}}, "top_above_the_products_eV": {"covered": {"rev-vdW-DF2": 0.77, "r²SCAN+rVV10": 0.9, "optB88-vdW": 0.76, "RPBE": 0.77, "range": "0.14 eV, 18% of their mean size (0.14 eV without RPBE)"}, "clean": {"rev-vdW-DF2": 1.01, "r²SCAN+rVV10": 1.15, "optB88-vdW": 1.0, "RPBE": 0.89}}, "reaction_energy_eV": {"covered": {"rev-vdW-DF2": -0.01, "r²SCAN+rVV10": -0.2, "optB88-vdW": 0.05, "RPBE": 0.42, "range": "0.62 eV, 365% of their mean size (0.25 eV without RPBE)", "signs": "differ"}, "clean": {"rev-vdW-DF2": -0.2, "r²SCAN+rVV10": -0.3, "optB88-vdW": -0.15, "RPBE": 0.04}}, "rise_of_the_top_from_the_clean_face_eV": {"rev-vdW-DF2": -0.14, "r²SCAN+rVV10": -0.16, "optB88-vdW": -0.19, "RPBE": 0.24, "range": "0.43 eV, 236% of their mean size (0.05 eV without RPBE)", "signs": "differ, but only by RPBE's"}, "rates": {"about": "By transition-state theory, at kT/h over the highest in free energy of the top and the two sides, with no tunnelling, diffusion or count of equivalent paths. Where two fragments meet, a constant is per site, and is to be multiplied by both coverages. The adsorbate's atoms vibrate harmonically on a rigid slab, with imaginary modes and those under 50 cm⁻¹ raised to that, which understates the entropy of what is loosely bound. They leave out the layer's own vibrations and the entropy of its arrangements.", "°C": [200, 300, 400], "forward": {"rev-vdW-DF2_zero_point_change_to_the_top_eV": -0.19, "rev-vdW-DF2_prefactor_over_the_top_at_300_°C_per_s": "2.2e+11", "log10_rate_constant_per_s": {"rev-vdW-DF2": [5.4, 6.4, 7.2], "r²SCAN+rVV10": [6.0, 6.9, 7.6], "optB88-vdW": [4.8, 6.0, 6.8], "RPBE": [0.7, 2.6, 3.9], "range": [5.3, 4.3, 3.7], "range_without_RPBE": [1.2, 0.9, 0.8]}}, "backward": {"rev-vdW-DF2_zero_point_change_to_the_top_eV": -0.06, "rev-vdW-DF2_prefactor_over_the_top_at_300_°C_per_s": "8.0e+12", "log10_rate_constant_per_s": {"rev-vdW-DF2": [5.3, 6.7, 7.7], "r²SCAN+rVV10": [3.9, 5.5, 6.7], "optB88-vdW": [5.4, 6.7, 7.7], "RPBE": [5.3, 6.7, 7.6], "range": [1.5, 1.2, 1.0], "range_without_RPBE": [1.5, 1.2, 1.0]}}, "from_the_gas": {"about": "Of an ideal gas that is trapped at every collision, and then either leaves or takes this step, on 15 sites a nm². It assumes a free way to where the path begins, which may be a ready hole in the layer, so the real chance may be orders of magnitude lower.", "collisions_per_site_and_s_at_10_Pa": [14000.0, 13000.0, 12000.0], "log10_chance_per_collision_if_the_way_in_is_free": {"rev-vdW-DF2": [-2.6, -2.8, -2.9], "r²SCAN+rVV10": [-1.2, -1.6, -1.8], "optB88-vdW": [-2.0, -2.3, -2.5], "RPBE": [-14.7, -12.8, -11.4], "range": [13.5, 11.2, 9.6], "range_without_RPBE": [1.4, 1.2, 1.1]}}}, "in_rev-vdW-DF2": {"apart": {"CH3OH*": "no bond to the slab", "CH3O*": "O to 2 Rh", "H*": "H to 3 Rh"}, "along_the_path": {"before": {"eV_against_the_top_on_the_structures_mesh": -0.73, "parting_O5–H6_Å": 0.99, "bonded": "no bond to the slab"}, "top": {"eV_against_the_top_on_the_structures_mesh": 0.0, "parting_O5–H6_Å": 1.53, "bonded": "O to 1 Rh; H to 1 Rh"}, "after": {"eV_against_the_top_on_the_structures_mesh": -0.55, "parting_O5–H6_Å": 3.83, "bonded": "O to 1 Rh; H to 3 Rh"}}, "at_the_top": {"bonds_to_the_slab_Å": {"O5–Rh(s)": [2.13], "H6–Rh(s)": [1.68]}, "own_bonds_Å": {"C1–H2": 1.12, "C1–H3": 1.11, "C1–H4": 1.11, "C1–O5": 1.4}, "bader_charge_e": -0.34, "bader_charges_e": {"C1": 0.51, "H2": -0.0, "H3": -0.03, "H4": -0.01, "O5": -0.95, "H6": 0.14}, "work_function_eV": {"the_layer_alone": 3.09, "with_it": 3.15}, "wavenumbers_cm-1": "421i 106 122 216 235 283 370 619 979 1089 1104 1136 1378 1385 1400 2662 2831 2884", "to_the_nearest_spectators_Å": ["H6–H(l) 2.51", "H2–C(l) 2.92", "O5–C(l) 2.94"], "structure_Å": "C1 0.00 0.00 2.67; H2 0.24 -0.97 2.16; H3 -0.25 -0.24 3.73; H4 0.92 0.61 2.64; O5 -1.08 0.66 2.07; H6 -1.85 -0.40 1.28; Rh(s) -0.88 1.03 -0.02; Rh(s) -2.25 -1.29 -0.09; H(l) -3.45 -0.63 3.19; C(l) 2.65 -2.54 2.67; C(l) -0.85 3.52 2.67"}}, "notes": ["CH3OH* is bound differently on the clean face (O to 1 Rh), so the two faces' values are of unlike states.", "Some of the clean face's values are from a cell of another width."], "doubts": ["The barrier to getting through the layer from the gas has no estimate here, and may be what limits this step."], "run_times": ["a search for a fragment's layers with the learned potential PET-MAD (220 atoms): 6,507 s on 16 vCPUs (AMD EPYC).", "anneals by molecular dynamics, and relaxations with a learned potential, and not DFT (160 atoms): 91 s on one shared H100.", "relaxations with a learned potential, and not DFT (160 atoms): 2 s on one shared H100.", "rev-vdW-DF2 relaxation of a slab in our DFT code, 4 runs (160 atoms): 304 to 665 s each on 16 vCPUs (AMD EPYC).", "rev-vdW-DF2 single point on a slab in our DFT code, with a search for lower electronic states, 3 runs (160 to 166 atoms): 145 to 4,018 s each on 16 vCPUs (AMD EPYC, Intel Xeon).", "a search for a fragment's poses with the learned potential PET-MAD (106 atoms): 303 s on 16 vCPUs (AMD EPYC).", "a search for a step's saddles with the learned potential PET-MAD, 2 runs (106 to 166 atoms): 1,226 to 2,219 s each on 16 vCPUs (Intel Xeon).", "a search for a fragment's poses among spectators with the learned potential PET-MAD (166 atoms): 754 s on 16 vCPUs (AMD EPYC).", "rev-vdW-DF2 search for a saddle and its ends in our DFT code, with the learned potential PET-MAD choosing the steps (166 atoms): 1,998 s on 16 vCPUs (Intel Xeon).", "r²SCAN+rVV10 single point on a slab in our DFT code, with a search for lower electronic states, 2 runs (160 to 166 atoms): 426 to 478 s each on 16 vCPUs (AMD EPYC, Intel Xeon).", "optB88-vdW single point on a slab in our DFT code, with a search for lower electronic states, 2 runs (160 to 166 atoms): 123 to 165 s each on 16 vCPUs (AMD EPYC, Intel Xeon).", "RPBE single point on a slab in our DFT code, with a search for lower electronic states, 2 runs (160 to 166 atoms): 111 to 175 s each on 16 vCPUs (AMD EPYC).", "rev-vdW-DF2 force constants of an adsorbate by finite differences in our DFT code (166 atoms): 5,466 s on 16 vCPUs (Intel Xeon)."]}